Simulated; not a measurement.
{"formula": "K3OsN3", "space_group": "Cmcm", "property": "spin–orbit splittings at the band edges", "method": {"name": "r²SCAN with spin–orbit coupling", "program": "dft", "known_error": "In our tests on 11 semiconductors with no atom heavier than tellurium, r²SCAN's split-off energies were typically 5% under the measured ones (in Carrier and Wei, arXiv:cond-mat/0403409), while its gaps are usually too narrow, and its spin splittings have had only one test against measurement (Sakano et al., arXiv:1205.3005)."}, "notes": ["The bands, and so the gap, were made self-consistent with spin–orbit coupling, with no atom moved.", "The crystal has an inversion, which with time reversal keeps every level twofold, so no band's spins are split.", "Coordinates of k are in the reciprocal axes of the conventional cell.", "The remaining notes are on the crystal's structure and ground state.", "The gap in r²SCAN is typically 20 to 30% too narrow, by our tests."], "values": {"r²SCAN_gap_without_the_coupling_eV": 2.49, "r²SCAN_gap_with_the_coupling_eV": 2.47, "valence_top_at": "zone-boundary point k = (0, 1, 0)", "conduction_bottom_at": "near k = (0, 1, 0.42)", "valence_spin_splitting_meV": 0, "valence_spin_splitting_coefficient_α_eV_Å": 0, "conduction_spin_splitting_meV": 0, "conduction_spin_splitting_coefficient_α_eV_Å": 0}, "structure": {"cell": {"a": 9.229, "b": 11.442, "c": 5.748}, "sites": [["K", "4c", 0, 0.1068, 0.25], ["K", "8g", 0.1983, 0.3864, 0.25], ["Os", "4c", 0, 0.7071, 0.25], ["N", "4c", 0, 0.8611, 0.25], ["N", "8g", 0.1669, 0.6333, 0.25]], "relaxed_in": "r²SCAN", "starting_structure": "a guess, made by putting other elements into another crystal's structure, and relaxing or resizing it with learned potentials"}, "ground_state": {"method": "r²SCAN", "program": "dft", "energy_above_hull_meV_per_atom": 0, "magnetic_order": "none"}, "notes_on_the_results": {"notes": ["Without the coupling, neither edge is a threefold level that lies clear of the other bands, so no split-off energy is given."]}, "run_times": {"this_property": ["r²SCAN+SOC single point with band energies (14 atoms, 36 k-points, with a search for the band edges over many further k-points): 14 s on 16 vCPUs (Intel Xeon)."]}}